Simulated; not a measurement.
{"formula": "KCo2S2", "space_group": "I4/mmm", "property": "magnetic ground state among collinear orders", "method": {"name": "r²SCAN", "program": "dft", "known_error": "On metals of V to Ni other than oxides and halides in our tests, it told rightly whether a magnet has a net moment or is an antiferromagnet in 82 of 96, made strong magnets' net moments 14% too large on average, and gave moments to 13 of 22 that have no magnetic order. Its competing phases and elements may have used one too. Put on one zero, their energies agreed within 0.13 meV per atom in nine of ten, but about one magnetic run in fifty ended in another state."}, "notes": ["The moments are spins alone, and a site's is that within a sphere whose radius is about 0.4 of its atom's shortest bond.", "r²SCAN can give a metal moments that are too large, or that the real one lacks, and can choose the wrong order.", "r²SCAN puts the magnetic metals Cr, Fe and Co too low in energy beside many of their compounds, so this crystal's energy above the hull may be too high."], "caution": "Some of these results are doubtful; see the notes after them.", "values": {"magnetic_order": "antiferromagnetic", "kind_of_order_is_decided_in_this_method": false, "net_moment_μB_per_formula_unit": 0.0, "site_moments_μB": {"Co": [2.2, -2.2], "S": [0.21, -0.21]}, "list_of_orders": [{"order": "the ground state's order (spins opposed in none of the Co–Co pairs at 2.60 Å and all at 6.84 Å)", "energy_meV_per_magnetic_atom": -0.9}, {"order": "spins opposed in none of the Co–Co pairs at 2.60 Å and half at 6.84 Å", "energy_meV_per_magnetic_atom": -0.4}, {"order": "parallel spins", "energy_meV_per_magnetic_atom": 0}, {"order": "spins opposed in 1/4 of the Co–Co pairs at 2.60 Å and none at 6.84 Å", "energy_meV_per_magnetic_atom": 56}, {"order": "spins opposed in all of the Co–Co pairs at 2.60 Å and none at 6.84 Å (1.7 μB on Co)", "energy_meV_per_magnetic_atom": 303}]}, "structure": {"cell": {"a": 3.668, "c": 13.709}, "sites": [["K", "2a", 0, 0, 0], ["Co", "4d", 0, 0.5, 0.25], ["S", "4e", 0, 0, 0.3549]], "relaxed_in": "r²SCAN", "starting_structure": "a calculated one from the Materials Project"}, "measured": ["The measured magnetic order is ferromagnetic, by magnetometry, on a powder (Taskesen et al., Chemistry of Materials, 2025).", "A real order can be non-collinear, or repeat over a longer distance than any of the few arrangements that are calculated."], "ground_state": {"method": "r²SCAN", "program": "dft", "energy_above_hull_meV_per_atom": 17}, "notes_on_the_results": {"notes": ["By their coarse meshes of k-points, the list's energies can be several meV off.", "The magnetic order is undecided, since the lowest states are too close to rank with confidence. One of them has a net moment of 5.0 μB per formula unit, and the values are for another. Spins are parallel out to 5.80 Å, and opposed in all of the Co–Co pairs at 6.85 Å and in 2/3 at 7.33 Å. The spins form alternating (001) layers, 6.9 Å apart.", "This is the lowest state found from 11 collinear starts. The list's distances and energies, per Co, are from rougher runs with fewer k-points, on the structure relaxed from parallel spins. With the two compared states relaxed and with the full k-points, this state lies 0.7 meV per Co below parallel spins. The list leaves out further states, from +149 up.", "The Co ions lie on a symmetry axis and, by a rough count from the net moment, may have their d level partly filled, and no run started from a Jahn–Teller distortion that alternates from ion to ion. So r²SCAN could have missed a gap that needs such a distortion, or an order of the orbitals or charges."]}}